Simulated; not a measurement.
{"subject": "Diffusion of S in place of Si, with one Si vacancy, along the coincidence interface of Si-terminated NiSi2(111) with Ta-terminated WC-type TaN(0001)", "series": ["Vacancies, alone or with a guest, diffusing along the coincidence interface of Si-terminated NiSi2(111) with Ta-terminated WC-type TaN(0001), in which the moving element changes", "Diffusion of S in place of Si, with one Si vacancy, along interfaces of NiSi2 (fluorite), in which the liner or cap changes"], "method": "Plane-wave PAW r²SCAN, at a cutoff of 510 eV, with no spin–orbit coupling, zero-point energy, tunnelling or entropy. The periodic cell has 189 sites and one defect, 10.1 Å from its images. Its size is fixed, as are the atoms at its second interface, 16.1 Å away through the NiSi2 and 10.9 Å on the other side. The perfect crystal's cell has 96 sites, and meshes that are about as dense. A learned potential proposed the defect's forms and the hops between them, some of several atoms at once, from 4.5 Å into the NiSi2, where heights are negative, to 1.0 Å beyond the interface. The guest wasn't tried on the sites of the TaN or inside that, where it may lie lower. An optimiser of ours then relaxed on r²SCAN's forces the forms that might be lowest, and the forms and saddles of the lowest routes, aiming at 0.03 eV/Å, on 4 k-points and with a Gaussian smearing of 0.25 eV. Those runs had no spin. It passed by those of the host's hops that the potential, corrected by the case's DFT results, put about 0.3 eV or more under their route's top. For some lesser hop it found only a path that stays under the route's top, and no saddle. Hops in which atoms pass from site to site in a ring round the cell, or that take an antisite about half its width from the rest of the defect, were left out. Each relaxed hop was traced from end to end, in steps that move no atom by more than about 1 Å, so a short one may have no points but its ends and its top. No frequencies were calculated. Each energy is a single point on 24 k-points, with a search for lower electronic states, extrapolated from a smearing of 0.15 eV. There the program solves a few k-points and interpolates to the rest, and the search's trials take a coarser mesh. The other methods are such single points on r²SCAN's deciding structures, on 24 k-points, scaled to their own volume of NiSi2: PBEsol (480 eV, lengths × 1.0007) and RPBE (480 eV, lengths × 1.0174). Lengths, charges and moments are r²SCAN's. A route is a chain of hops that carries S on without end, at least partly along the named direction, and its migration barrier is its highest point over that defect's lowest form. A guest and its vacancy or extra atom travel together, within about half the cell's width, so routes on which they part are left out. Of the host's atoms only Si was sent from site to site, so forms and routes with antisites weren't sought, though any that turned up count. They could raise or lower the barrier. Each migration barrier counts from the lowest state in its own cell, so where the interface binds the mover it can have a higher one than the crystal and still carry more.", "known_errors": "In random cases without a gap, a second search, twice as hard and on another potential, changed the easiest direction's value by 0.03 eV on average (2% of the mean value), and by over 0.1 eV in 4 of 32, and the other direction's by 0.02 eV on average (1% of the mean value), and by over 0.1 eV in 3 of 32. In tests, mostly of metals' grain boundaries, a new search in a cell of about twice the area changed the easiest direction's value by 0.15 eV on average (8% of the mean value), and by over 0.1 eV in 7 of 12, and the other direction's by 0.13 eV on average (6% of the mean value), and by over 0.1 eV in 3 of 11. One ordered boundary or interface at 0 K isn't a real one, which is more disordered and has many routes. ", "lab_check": "This sort missed its lab check, of activation energies along wires' interfaces. Differences between liners or caps were off by 0.39 eV, or 128% of their measured size. Real liners and caps are often amorphous, and ours are crystals.", "clean_interface": {"method": "r²SCAN", "surface_cells_of_wire_and_partner": [7, 12], "angle_between_their_shortest_lattice_vectors_deg": 10.9, "wire_strain_percent": 0, "partner_principal_strains_percent": [-1.0, -1.0], "wire_thickness_A": 16.1, "partner_thickness_A": 10.9, "wire_atoms_in_a_full_layer": 21, "wire_atoms_added_at_the_interface": 0, "wires_outer_layers": [{"atoms": 21, "spacing_from_the_partners_first_layer_A": 2.84}], "pairs_across_the_interface": {"Ni-N": {"shortest_A": 4.12}, "Ni-Ta": {"shortest_A": 3.01, "within_3.53_A": {"pairs_per_nm2": 13.7, "mean_A": 3.1}}, "Si-N": {"shortest_A": 3.57}, "Si-Ta": {"shortest_A": 2.47, "within_3.37_A": {"pairs_per_nm2": 30.7, "mean_A": 2.84}}}, "a_layer_of_the_wire": "It has 3 planes, over which its values are means. The outermost plane is 2.12 Å from the partner's first layer.", "work_of_separation_J_m2": 3.55, "work_of_adhesion_against_a_perfect_face_J_m2": 3.55, "work_of_parting_one_layer_within_the_wire_J_m2": 2.13, "found_by": "learned potentials' searches over translations and the number of the wire's formula units, with the lowest forms relaxed in r²SCAN. The orientation and termination were chosen, and the interface was kept sharp."}, "doubts": ["Some of these results are doubtful; see the notes after them."], "in_the_perfect_crystal": [{"defect": "S in place of Si, with one Si vacancy", "searched": {"PET-MAD": {"starts": 109, "forms": 13, "paths": 83}, "r²SCAN": {"forms": 2, "paths": 2, "further_tops_looked_at": 6}}, "forms": [{"form": "A", "S": {"neighbours_A": {"Ni": [2.29, 2.29, 2.46, 2.47]}, "next_atom_beyond_those_A": 2.76, "Voronoi_volume_A3": 16.4, "from_the_nearest_Si_site_A": 0.22, "Bader_charge_e": -0.58}, "emptiest_Si_site_before_it_was_emptied": {"neighbours_A": {"Ni": [2.33, 2.33, 2.33, 2.33], "Si": [2.69, 2.69, 2.69, 2.69, 2.69, 2.69]}, "next_atom_beyond_those_A": 3.81, "Voronoi_volume_A3": 14.0}, "nearest_atom_to_that_site_now_A": 2.41, "S_to_that_A": 2.47, "over_the_lowest_form_eV": {"r²SCAN": 0.0}}, {"form": "B", "S": {"neighbours_A": {"Ni": [2.29, 2.37, 2.37, 2.37], "Si": [2.76, 2.76, 2.77, 2.78, 2.78, 2.78]}, "next_atom_beyond_those_A": 3.78, "Voronoi_volume_A3": 14.9, "from_the_nearest_Si_site_A": 0.03, "Bader_charge_e": -0.57}, "emptiest_Si_site_before_it_was_emptied": {"neighbours_A": {"Ni": [2.33, 2.33, 2.33, 2.33], "Si": [2.69, 2.69, 2.69, 2.69, 2.69, 2.69]}, "next_atom_beyond_those_A": 3.81, "Voronoi_volume_A3": 14.0}, "nearest_atom_to_that_site_now_A": 2.43, "S_to_that_A": 3.79, "over_the_lowest_form_eV": {"r²SCAN": 0.52}}], "main_hops": [{"hop": 1, "between_forms": ["A", "A"], "atoms_that_move_A": [["S", 2.25]], "S_at_the_top": {"neighbours_A": {"Ni": [2.17, 2.18]}, "next_atom_beyond_those_A": 2.6, "Voronoi_volume_A3": 16.7, "Bader_charge_e": -0.73}, "top_over_its_two_ends_eV": {"r²SCAN": [0.58, 0.58]}, "top_over_the_lowest_form_eV": {"r²SCAN": 0.58}}, {"hop": 2, "between_forms": ["B", "A"], "atoms_that_move_A": [["Si", 2.51]], "Si_at_the_top": {"neighbours_A": {"Ni": [2.14, 2.15]}, "next_atom_beyond_those_A": 2.72, "Voronoi_volume_A3": 17.3, "Bader_charge_e": 0.62}, "top_over_its_two_ends_eV": {"r²SCAN": [1.04, 1.56]}, "top_over_the_lowest_form_eV": {"r²SCAN": 1.56}}], "lowest_route_in_any_direction": {"hops_in_a_repeat": 10, "repeat_A": 5.38, "highest_hop": 2, "migration_barrier_eV": {"r²SCAN": 1.56, "PBEsol": 1.4, "RPBE": 1.36}}}], "at_the_interface": [{"defect": "S in place of Si, with one Si vacancy", "searched": {"PET-MAD": {"starts": 532, "forms": 330, "paths": 525}, "r²SCAN": {"forms": 62, "paths": 39, "further_tops_looked_at": 25}}, "forms": [{"form": "A", "S": {"height_A": -0.74, "neighbours_A": {"Ni": [2.19, 2.3], "Ta": [2.39, 2.51, 2.56]}, "next_atom_beyond_those_A": 2.89, "Voronoi_volume_A3": 15.9, "from_the_nearest_Si_site_A": 0.7, "Bader_charge_e": -1.0}, "emptiest_Si_site_before_it_was_emptied": {"height_A": -2.72, "neighbours_A": {"Ni": [2.26, 2.3, 2.3, 2.42], "Si": [2.48, 2.57, 2.69, 2.72, 2.74, 2.75]}, "next_atom_beyond_those_A": 3.71, "Voronoi_volume_A3": 13.6}, "nearest_atom_to_that_site_now_A": 2.18, "S_to_that_A": 2.36, "over_the_lowest_form_eV": {"r²SCAN": 0.0}}, {"form": "B", "S": {"height_A": -0.64, "neighbours_A": {"Ni": [2.19, 2.31], "Ta": [2.34, 2.44, 2.51], "Si": [2.54]}, "next_atom_beyond_those_A": 2.91, "Voronoi_volume_A3": 14.2, "from_the_nearest_Si_site_A": 0.75, "Bader_charge_e": -1.07}, "emptiest_Si_site_before_it_was_emptied": {"height_A": -4.03, "neighbours_A": {"Ni": [2.33, 2.38, 2.4, 2.42], "Si": [2.57, 2.66, 2.69, 2.8, 2.84]}, "next_atom_beyond_those_A": 3.67, "Voronoi_volume_A3": 15.6}, "nearest_atom_to_that_site_now_A": 2.28, "S_to_that_A": 3.92, "over_the_lowest_form_eV": {"r²SCAN": 0.84}}, {"form": "C", "S": {"height_A": -3.14, "neighbours_A": {"Si": [2.18], "Ni": [2.23]}, "next_atom_beyond_those_A": 2.63, "Voronoi_volume_A3": 18.1, "from_the_nearest_Si_site_A": 0.97, "Bader_charge_e": -0.96}, "emptiest_Si_site_before_it_was_emptied": {"height_A": -1.1, "neighbours_A": {"Ni": [2.19, 2.36, 2.56], "Ta": [2.47, 2.82], "Si": [2.48, 2.5, 2.71]}, "next_atom_beyond_those_A": 3.18, "Voronoi_volume_A3": 14.6}, "nearest_atom_to_that_site_now_A": 2.01, "S_to_that_A": 2.76, "over_the_lowest_form_eV": {"r²SCAN": 1.47}}, {"form": "D", "S": {"height_A": -0.87, "neighbours_A": {"Ni": [2.16, 2.31], "Ta": [2.41, 2.48]}, "next_atom_beyond_those_A": 2.82, "Voronoi_volume_A3": 15.7, "from_the_nearest_Si_site_A": 1.61}, "emptiest_Si_site_before_it_was_emptied": {"height_A": -2.56, "neighbours_A": {"Ni": [2.3, 2.33, 2.37, 2.39], "Si": [2.57, 2.62, 2.66, 2.71, 2.82, 2.82]}, "next_atom_beyond_those_A": 3.68, "Voronoi_volume_A3": 14.0}, "nearest_atom_to_that_site_now_A": 2.2, "S_to_that_A": 4.99, "host_atoms_well_off_their_sites": 1, "over_the_lowest_form_eV": {"r²SCAN": 1.76}}, {"form": "E", "S": {"height_A": -0.99, "neighbours_A": {"Ni": [2.16, 2.29], "Si": [2.36, 2.7], "Ta": [2.52, 2.53]}, "next_atom_beyond_those_A": 3.0, "Voronoi_volume_A3": 15.3, "from_the_nearest_Si_site_A": 1.58, "Bader_charge_e": -0.98}, "emptiest_Si_site_before_it_was_emptied": {"height_A": -1.04, "neighbours_A": {"Ni": [2.31, 2.32, 2.33], "Ta": [2.54, 2.67], "Si": [2.57, 2.69, 2.82]}, "next_atom_beyond_those_A": 3.2, "Voronoi_volume_A3": 14.4}, "nearest_atom_to_that_site_now_A": 1.87, "S_to_that_A": 5.2, "host_atoms_well_off_their_sites": 1, "over_the_lowest_form_eV": {"r²SCAN": 1.81}}], "main_hops": [{"hop": 1, "between_forms": ["E", "one that isn't listed"], "atoms_that_move_A": [["Si", 1.55], ["Si", 1.03]], "Si_at_the_top": {"height_A": -1.77, "neighbours_A": {"Ni": [2.16, 2.24, 2.4], "Si": [2.37, 2.54]}, "next_atom_beyond_those_A": 2.92, "Voronoi_volume_A3": 15.5, "Bader_charge_e": 0.42}, "top_over_the_lowest_form_eV": {"r²SCAN": 2.35}}, {"hop": 2, "between_forms": ["C", "B"], "atoms_that_move_A": [["S", 3.01]], "S_at_the_top": {"height_A": -2.14, "neighbours_A": {"Si": [2.1], "Ni": [2.34, 2.34]}, "next_atom_beyond_those_A": 2.65, "Voronoi_volume_A3": 17.5, "Bader_charge_e": -1.13}, "top_over_its_two_ends_eV": {"r²SCAN": [0.92, 1.56]}, "top_over_the_lowest_form_eV": {"r²SCAN": 2.39}}, {"hop": 3, "between_forms": ["E", "D"], "atoms_that_move_A": [["Si", 2.36]], "Si_at_the_top": {"height_A": -1.65, "neighbours_A": {"Ni": [2.21, 2.22, 2.4], "Si": [2.49, 2.59], "Ta": [2.72]}, "next_atom_beyond_those_A": 3.1, "Voronoi_volume_A3": 16.0, "Bader_charge_e": 0.31}, "top_over_its_two_ends_eV": {"r²SCAN": [0.6, 0.65]}, "top_over_the_lowest_form_eV": {"r²SCAN": 2.41}}], "lowest_route_along_[-101]": {"hops_in_a_repeat": 48, "repeat_A": {"[-101]": 1.9, "[1-21]": 9.89}, "highest_hop": 3, "migration_barrier_eV": {"r²SCAN": 2.41, "PBEsol": 2.32, "RPBE": 1.98}}, "lowest_route_along_[1-21]": {"hops_in_a_repeat": 48, "repeat_A": {"[-101]": 1.9, "[1-21]": 9.89}, "highest_hop": 3, "migration_barrier_eV": {"r²SCAN": 2.41, "PBEsol": 2.32, "RPBE": 1.98}}}], "result": {"in the perfect crystal": {"migration_barrier_eV": {"r²SCAN": 1.56, "PBEsol": 1.4, "RPBE": 1.36}}, "along [-101]": {"migration_barrier_eV": {"r²SCAN": 2.41, "PBEsol": 2.32, "RPBE": 1.98}}, "along [1-21]": {"migration_barrier_eV": {"r²SCAN": 2.41, "PBEsol": 2.32, "RPBE": 1.98}}, "segregation_energy_eV_negative_if_bound": {"r²SCAN": -1.04, "PBEsol": -1.03, "RPBE": -1.07}, "easiest_top_over_the_lowest_state_in_the_perfect_crystal_eV": {"r²SCAN": 1.36, "PBEsol": 1.29, "RPBE": 0.91}, "easiest_direction_less_the_perfect_crystal_eV": {"r²SCAN": 0.85, "PBEsol": 0.92, "RPBE": 0.61}, "agreement": "The methods agree on the sign. In r²SCAN, PBEsol and RPBE the migration barrier is higher along the interface. They span 0.31 eV, or 34% of the largest.", "with_the_segregation_energy_counted": {"about": "That difference plus the segregation energy is the change in the activation energy of the flux that this defect carries, while it's dilute and in equilibrium with the perfect crystal. A strongly bound one soon fills its sites, and then gains less. Another defect may carry more.", "easiest_direction_less_the_perfect_crystal_eV": {"r²SCAN": -0.19, "PBEsol": -0.1, "RPBE": -0.45}, "agreement": "The methods agree on the sign. In r²SCAN, PBEsol and RPBE that flux has a lower activation energy along the interface. They span 0.35 eV, or 78% of the largest."}, "log10_rates": {"about": "The common logarithm of (kT/h) exp(−E/kT), per second, with that migration barrier as E. The prefactor is assumed, and entropies and correlation are left out, so it may be off by a few powers of ten. It's for a defect that is already there.", "at_100_C": {"easiest direction": {"r²SCAN": -19.7, "PBEsol": -18.4, "RPBE": -13.9, "spread": 5.8}, "perfect crystal": {"r²SCAN": -8.2, "PBEsol": -6.0, "RPBE": -5.5, "spread": 2.7}}, "at_400_C": {"easiest direction": {"r²SCAN": -4.9, "PBEsol": -4.2, "RPBE": -1.7, "spread": 3.2}, "perfect crystal": {"r²SCAN": 1.5, "PBEsol": 2.7, "RPBE": 3.0, "spread": 1.5}}}}, "structures": {"of": "S in place of Si, with one Si vacancy, at the interface, relaxed in r²SCAN", "cell_A": [[9.52, 3.2978, 0.0], [-7.616, 6.5957, 0.0], [0.0, 0.0, 26.9676]], "interface_at_z_A": 13.48, "symbols": "Ni Ni Ni Ni Ni Ni Ni N N N N N N N N N N N N Ta Ta Ta Ta Ta Ta Ta Ta Ta Ta Ta Ta Si Si Si Si Si Si Si Si Si Si Si Si Si Si Ni Ni Ni Ni Ni Ni Ni Ni Ni Ni Ni Ni Ni Ni Ni Ni Ni Ni Ni Ni Ni Ni Ni Ni Ni Ni Ni Ni Ta Ta Ta Ta Ta Ta Ta Ta Ta Ta Ta Ta N N N N N N N N N N N N Ta Ta Ta Ta Ta Ta Ta Ta Ta Ta Ta Ta N N N N N N N N N N N N Ta Ta Ta Ta Ta Ta Ta Ta Ta Ta Ta Ta Si Si Si Si Si Si Si Si Si Si Si Si Si Si Si Si Si Si Si Si Si Si Si Si Si Si Si Si Si Si Si Si Si Si Si Si Si Si Si Si Si Si Si Si Si Si Si Si Si Si Si Si Si Si S", "lowest_form_A": [[0.0, 8.83, 26.05], [5.7, 5.43, 26.37], [-5.74, 5.48, 26.05], [0.04, 2.18, 26.05], [-1.9, 5.5, 25.77], [3.76, 2.24, 26.37], [1.97, 5.52, 26.37], [3.81, 4.4, 21.87], [0.02, 7.69, 21.76], [0.96, 4.91, 21.77], [1.92, 2.19, 21.81], [4.79, 1.67, 21.77], [-1.9, 5.5, 21.66], [-0.96, 2.73, 21.76], [-4.76, 6.06, 21.76], [5.68, 6.61, 21.77], [6.66, 3.87, 21.81], [-7.61, 6.6, 21.84], [2.84, 7.13, 21.81], [5.39, 5.03, 23.35], [1.53, 8.22, 23.31], [2.47, 5.45, 23.35], [3.57, 2.71, 23.35], [6.4, 2.23, 23.23], [-0.36, 5.99, 23.13], [0.64, 3.23, 23.23], [-3.1, 6.58, 23.13], [-2.24, 3.91, 23.13], [-1.26, 1.16, 23.31], [-5.98, 7.11, 23.31], [4.39, 7.72, 23.23], [-7.61, 6.6, 25.38], [-1.95, 3.1, 25.42], [-3.95, 6.74, 25.42], [2.03, 3.43, 25.39], [0.2, 6.65, 25.42], [5.54, 3.34, 25.39], [3.86, 6.42, 25.39], [7.63, 4.37, 26.93], [-3.8, 4.42, 26.81], [1.88, 1.1, 26.93], [-0.02, 4.39, 26.81], [-1.89, 7.68, 26.81], [3.81, 4.4, 0.14], [1.92, 7.72, 26.93], [1.88, 7.75, 2.31], [7.63, 4.4, 2.31], [-3.82, 4.46, 2.25], [1.85, 1.1, 2.32], [-0.06, 4.4, 2.26], [-1.88, 7.68, 2.25], [3.78, 4.41, 2.47], [3.77, 6.65, 5.41], [-7.67, 6.64, 5.48], [-1.98, 3.34, 5.42], [-3.83, 6.69, 5.4], [1.83, 3.33, 5.44], [-0.01, 6.61, 5.44], [5.69, 3.32, 5.4], [5.62, 5.53, 8.54], [-5.72, 5.55, 8.44], [-0.08, 2.29, 8.53], [-1.96, 5.57, 8.5], [3.77, 2.31, 8.57], [1.9, 5.54, 8.58], [-0.11, 8.84, 8.53], [7.61, 4.43, 11.59], [-4.01, 4.43, 11.7], [1.76, 1.15, 11.46], [0.1, 4.64, 12.04], [-2.08, 7.85, 11.88], [3.77, 4.48, 11.9], [1.81, 7.81, 11.4], [5.38, 4.96, 14.53], [1.62, 8.18, 14.42], [2.55, 5.44, 14.5], [3.55, 2.78, 14.5], [-1.25, 8.75, 14.56], [-0.31, 5.98, 14.62], [0.61, 3.28, 14.57], [-3.12, 6.65, 14.62], [-2.29, 3.86, 14.54], [8.24, 4.34, 14.5], [1.63, 0.58, 14.46], [-5.03, 4.42, 14.57], [3.82, 4.39, 16.0], [0.04, 7.67, 16.0], [0.97, 4.92, 16.03], [1.93, 2.21, 15.97], [4.79, 1.67, 16.04], [-1.9, 5.48, 16.05], [-0.97, 2.72, 15.99], [-4.75, 6.08, 16.01], [5.71, 6.59, 16.03], [6.66, 3.83, 15.99], [-7.6, 6.58, 15.93], [2.88, 7.12, 15.96], [5.4, 4.94, 17.45], [1.6, 8.24, 17.42], [2.55, 5.49, 17.44], [3.5, 2.75, 17.45], [-1.25, 8.79, 17.45], [-0.3, 6.03, 17.45], [0.64, 3.28, 17.44], [-3.17, 6.6, 17.46], [-2.22, 3.83, 17.44], [8.26, 4.38, 17.43], [1.59, 0.55, 17.42], [-5.07, 4.39, 17.44], [3.82, 4.39, 18.91], [0.02, 7.7, 18.89], [0.97, 4.93, 18.89], [1.92, 2.19, 18.89], [4.77, 1.66, 18.89], [-1.9, 5.49, 18.88], [-0.94, 2.73, 18.88], [-4.77, 6.05, 18.89], [5.71, 6.58, 18.89], [6.67, 3.85, 18.9], [-7.61, 6.59, 18.89], [2.86, 7.14, 18.89], [5.39, 4.94, 20.38], [1.6, 8.24, 20.36], [2.55, 5.49, 20.37], [3.5, 2.75, 20.37], [6.36, 2.21, 20.34], [-0.3, 6.04, 20.31], [0.65, 3.28, 20.34], [-3.17, 6.6, 20.31], [-2.22, 3.84, 20.31], [8.25, 4.39, 20.36], [1.59, 0.55, 20.36], [4.43, 7.69, 20.34], [-5.73, 5.52, 1.45], [-0.02, 2.22, 1.45], [-1.92, 5.51, 1.31], [3.78, 2.23, 1.64], [1.9, 5.51, 1.64], [-0.01, 8.81, 1.45], [5.68, 5.5, 1.64], [-7.64, 6.62, 3.14], [-1.95, 3.32, 3.08], [-3.82, 6.64, 3.07], [1.85, 3.31, 3.1], [-0.01, 6.6, 3.09], [5.72, 3.3, 3.08], [3.79, 6.64, 3.09], [-3.84, 4.47, 4.62], [1.84, 1.13, 4.66], [-0.07, 4.42, 4.63], [-1.9, 7.71, 4.61], [3.76, 4.43, 4.73], [1.86, 7.75, 4.66], [7.59, 4.44, 4.65], [-5.73, 5.55, 6.17], [-0.08, 2.26, 6.24], [-1.95, 5.55, 6.22], [3.77, 2.27, 6.24], [1.88, 5.52, 6.25], [-0.06, 8.81, 6.23], [5.66, 5.52, 6.23], [-1.97, 3.37, 7.82], [-3.83, 6.69, 7.78], [1.81, 3.37, 7.82], [-0.05, 6.6, 7.82], [5.66, 3.35, 7.76], [3.78, 6.65, 7.76], [-7.69, 6.67, 7.8], [-3.8, 4.47, 9.41], [1.82, 1.16, 9.24], [-0.12, 4.47, 9.56], [-2.0, 7.68, 9.48], [3.77, 4.47, 9.47], [1.85, 7.78, 9.18], [7.57, 4.5, 9.33], [-2.05, 5.54, 12.38], [3.7, 2.28, 10.91], [1.86, 5.55, 10.93], [-0.13, 8.9, 10.82], [5.67, 5.58, 10.92], [-5.8, 5.56, 10.73], [-4.25, 6.62, 12.39], [1.92, 3.23, 12.37], [0.04, 7.0, 12.4], [5.73, 3.43, 12.42], [3.57, 6.75, 12.41], [-7.62, 6.57, 12.36], [-1.12, 2.83, 12.74]], "top_of_the_easiest_route_A": [[0.0, 8.83, 26.05], [5.7, 5.43, 26.37], [-5.74, 5.48, 26.05], [0.04, 2.18, 26.05], [-1.9, 5.5, 25.77], [3.76, 2.24, 26.37], [1.97, 5.52, 26.37], [3.81, 4.4, 21.87], [0.02, 7.69, 21.76], [0.96, 4.91, 21.77], [1.92, 2.19, 21.81], [4.79, 1.67, 21.77], [-1.9, 5.5, 21.66], [-0.96, 2.73, 21.76], [-4.76, 6.06, 21.76], [5.68, 6.61, 21.77], [6.66, 3.87, 21.81], [-7.61, 6.6, 21.84], [2.84, 7.13, 21.81], [5.39, 5.03, 23.35], [1.53, 8.22, 23.31], [2.47, 5.45, 23.35], [3.57, 2.71, 23.35], [6.4, 2.23, 23.23], [-0.36, 5.99, 23.13], [0.64, 3.23, 23.23], [-3.1, 6.58, 23.13], [-2.24, 3.91, 23.13], [-1.26, 1.16, 23.31], [-5.98, 7.11, 23.31], [4.39, 7.72, 23.23], [-7.61, 6.6, 25.38], [-1.95, 3.1, 25.42], [-3.95, 6.74, 25.42], [2.03, 3.43, 25.39], [0.2, 6.65, 25.42], [5.54, 3.34, 25.39], [3.86, 6.42, 25.39], [7.63, 4.37, 26.93], [-3.8, 4.42, 26.81], [1.88, 1.1, 26.93], [-0.02, 4.39, 26.81], [-1.89, 7.68, 26.81], [3.81, 4.4, 0.14], [1.92, 7.72, 26.93], [1.91, 7.64, 2.3], [7.66, 4.28, 2.31], [-3.79, 4.36, 2.24], [1.88, 0.99, 2.3], [-0.03, 4.28, 2.23], [-1.87, 7.57, 2.24], [3.82, 4.31, 2.45], [3.84, 6.44, 5.38], [-7.58, 6.38, 5.44], [-1.92, 3.12, 5.37], [-3.8, 6.44, 5.42], [1.92, 3.11, 5.4], [0.03, 6.37, 5.36], [5.74, 3.1, 5.37], [5.74, 5.21, 8.46], [-5.67, 5.16, 8.56], [0.04, 1.92, 8.34], [-1.9, 5.21, 8.49], [3.87, 1.95, 8.56], [1.96, 5.21, 8.48], [-0.02, 8.48, 8.36], [7.93, 3.99, 11.4], [-3.66, 3.89, 12.04], [2.0, 0.62, 11.33], [0.28, 3.85, 11.56], [-1.9, 7.44, 11.92], [3.89, 3.94, 12.07], [1.88, 7.47, 11.68], [5.37, 5.02, 14.48], [1.65, 8.28, 14.6], [2.58, 5.56, 14.54], [3.52, 2.81, 14.56], [-1.32, 8.83, 14.68], [-0.35, 6.15, 14.54], [0.57, 3.38, 14.48], [-3.12, 6.69, 14.63], [-2.24, 3.89, 14.59], [8.2, 4.38, 14.44], [1.65, 0.62, 14.46], [-5.04, 4.44, 14.55], [3.8, 4.43, 16.01], [0.01, 7.75, 16.06], [0.94, 4.99, 15.98], [1.89, 2.26, 15.96], [4.72, 1.7, 16.09], [-1.89, 5.53, 16.03], [-0.96, 2.76, 15.97], [-4.75, 6.1, 16.01], [5.7, 6.64, 16.02], [6.65, 3.9, 16.01], [-7.61, 6.64, 15.97], [2.88, 7.17, 16.03], [5.39, 4.98, 17.45], [1.6, 8.28, 17.47], [2.54, 5.52, 17.45], [3.48, 2.78, 17.47], [-1.27, 8.83, 17.48], [-0.31, 6.08, 17.45], [0.63, 3.32, 17.42], [-3.18, 6.63, 17.47], [-2.22, 3.87, 17.44], [8.25, 4.43, 17.43], [1.58, 0.58, 17.43], [-5.08, 4.43, 17.45], [3.81, 4.42, 18.92], [0.01, 7.72, 18.9], [0.96, 4.96, 18.89], [1.9, 2.22, 18.9], [4.76, 1.68, 18.91], [-1.9, 5.51, 18.88], [-0.95, 2.76, 18.88], [-4.77, 6.07, 18.89], [5.7, 6.61, 18.89], [6.67, 3.88, 18.91], [-7.61, 6.62, 18.9], [2.86, 7.16, 18.91], [5.39, 4.96, 20.38], [1.59, 8.26, 20.37], [2.54, 5.5, 20.38], [3.5, 2.77, 20.38], [6.36, 2.22, 20.36], [-0.3, 6.05, 20.31], [0.64, 3.3, 20.34], [-3.18, 6.62, 20.32], [-2.23, 3.85, 20.31], [8.25, 4.4, 20.36], [1.58, 0.56, 20.36], [4.43, 7.71, 20.35], [-5.7, 5.42, 1.44], [0.01, 2.12, 1.44], [-1.9, 5.42, 1.3], [3.81, 2.13, 1.62], [1.93, 5.4, 1.63], [0.01, 8.72, 1.44], [5.71, 5.4, 1.63], [-7.6, 6.48, 3.11], [-1.91, 3.2, 3.04], [-3.79, 6.51, 3.07], [1.89, 3.18, 3.08], [0.02, 6.47, 3.04], [5.74, 3.17, 3.07], [3.83, 6.53, 3.07], [-3.79, 4.26, 4.6], [1.91, 0.92, 4.64], [-0.0, 4.2, 4.59], [-1.88, 7.5, 4.6], [3.83, 4.22, 4.71], [1.92, 7.52, 4.62], [7.65, 4.21, 4.64], [-5.67, 5.28, 6.24], [0.0, 2.02, 6.11], [-1.89, 5.3, 6.2], [3.84, 2.02, 6.24], [1.95, 5.3, 6.2], [0.01, 8.56, 6.13], [5.72, 5.29, 6.19], [-1.88, 3.05, 7.76], [-3.78, 6.3, 7.79], [1.97, 3.07, 7.77], [0.02, 6.27, 7.75], [5.71, 3.05, 7.76], [3.87, 6.3, 7.78], [-7.58, 6.27, 7.76], [-3.67, 4.0, 9.52], [1.94, 0.81, 9.12], [0.04, 4.14, 9.32], [-1.93, 7.3, 9.49], [3.86, 4.19, 9.6], [1.92, 7.32, 9.35], [7.65, 4.13, 9.19], [0.18, 1.84, 10.62], [-1.67, 5.22, 12.33], [2.01, 2.58, 12.42], [0.0, 8.38, 10.53], [5.92, 4.8, 11.83], [-5.6, 4.96, 10.88], [-1.51, 2.76, 12.35], [-4.0, 6.18, 12.36], [-0.01, 8.71, 12.7], [3.93, 1.91, 10.95], [3.84, 6.23, 12.36], [-7.35, 6.38, 12.43], [1.02, 5.55, 12.65]]}, "notes_on_the_results": {"doubts": ["For S in place of Si, with one Si vacancy, at the interface: at its highest point in either direction the two sides have sheared by 0.4 Å, which one defect couldn't do to a wide interface, so that barrier may depend on the cell's width."]}, "run_times": ["search for forms and paths on the learned potential PET-MAD (188 atoms): 16,592 s on 16 vCPUs (AMD EPYC).", "r²SCAN relaxations of forms, paths and saddles in the DFT code, 30 runs (188 atoms): 24 to 403 s each on one H100.", "force constants on the learned potential PET-MAD, from which DFT's optimiser starts, 23 runs (188 atoms): 62 to 556 s each on 8 vCPUs (AMD EPYC, Intel Xeon).", "search for forms and paths on the learned potential PET-MAD, 19 runs (95 to 188 atoms): 3 to 3,284 s each on 8 vCPUs (AMD EPYC, Intel Xeon).", "r²SCAN single point, with a search for lower electronic states, in the DFT code, 8 runs (188 atoms): 66 to 87 s each on one H100.", "PBEsol stresses of the perfect crystal, for its lattice, in the DFT code (3 atoms): 6 s on 16 vCPUs (AMD EPYC).", "PBEsol single point, with a search for lower electronic states, in the DFT code, 3 runs (188 atoms): 32 to 37 s each on one H100.", "RPBE stresses of the perfect crystal, for its lattice, in the DFT code (3 atoms): 6 s on 16 vCPUs (AMD EPYC).", "RPBE single point, with a search for lower electronic states, in the DFT code, 3 runs (188 atoms): 33 to 39 s each on one H100.", "r²SCAN single point, with a search for lower electronic states, in the DFT code (189 atoms): 75 s on one H200.", "PBEsol single point, with a search for lower electronic states, in the DFT code (189 atoms): 39 s on one H200.", "RPBE single point, with a search for lower electronic states, in the DFT code (189 atoms): 31 s on one H200.", "r²SCAN relaxations of forms, paths and saddles in the DFT code, 5 runs (95 atoms): 129 to 1,175 s each on 8 vCPUs (AMD EPYC 9755, Intel Xeon).", "r²SCAN single point, with a search for lower electronic states, in the DFT code, 5 runs (95 to 96 atoms): 501 to 588 s each on 8 vCPUs (AMD EPYC, AMD EPYC 9755).", "PBEsol single point, with a search for lower electronic states, in the DFT code, 3 runs (95 to 96 atoms): 255 to 320 s each on 8 vCPUs (AMD EPYC, AMD EPYC 9755, Intel Xeon).", "RPBE single point, with a search for lower electronic states, in the DFT code, 3 runs (95 to 96 atoms): 290 to 314 s each on 8 vCPUs (AMD EPYC, AMD EPYC 9755)."]}